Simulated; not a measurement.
{"title": "A matched pair for the selective deposition of Mo: Mo(PhEt)₂, with aniline as the inhibitor, on Mo(110) and on Si₃N₄", "precursor": "Mo(PhEt)₂ [bis(ethylbenzene)molybdenum]", "inhibitor": "aniline", "co-reactant": "H₂ [hydrogen]", "series": ["Selective deposition: each precursor, after aniline, on two surfaces. The first is bare Mo(110), and the second is amorphous Si₃N₄ with 4.3 NH₂ and 4.3 NH per nm²", "Selective deposition: Mo(PhEt)₂ [bis(ethylbenzene)molybdenum], after each inhibitor, on two surfaces. The first is bare Mo(110), and the second is amorphous Si₃N₄ with 4.3 NH₂ and 4.3 NH per nm²"], "method": "Plane-wave PAW DFT, on periodic slabs. Learned potentials quenched any glass and proposed the poses and paths, and r²SCAN+rVV10 refined the lowest, so it gives the structures, bond lengths and charges. The other functionals' energies are single points on those structures, with hybrids only where the slab has a gap. A lower pose or path may exist, and only a few sorts of first reaction were searched. On a layer those were up to three sorts at what is left of the surface, and one attack on the inhibitor.", "known_errors": "Such calculations failed our test of whether they predict a measured selectivity. A kinetic rule, which we fixed beforehand, turned their energies into a call of growth on one surface, on the other, or with no selectivity. It was right for 22 of 50 published cases (44%), where always saying “no selectivity” is right for 25. Of the 25 selective cases it got 6 and had 3 backwards, and it called 9 of the other 25 selective. Where all the functionals agreed it was right for 19 of 38. On 24 further cases it got 11, as does that same guess. This tests the slabs, the energies and that rule together, and says nothing of any one energy's accuracy. The simpler comparisons of rates that are given here weren't tested themselves, and neither they nor the methods' agreement should be read as a forecast of whether or where a film grows. Each surface is one small, ideal patch, which is taken to stay as it is. A rate is that of the most reactive site that was found, however scarce, so a face with few such sites can seem as reactive as one with many. Steps, grain boundaries, dirt, later reactions, the precursor's decomposition in the gas and the growth of nuclei are left out, so a ratio of first steps' rates isn't a film's selectivity. This method's transition states missed our check against measurements: r²SCAN+rVV10 put 18 of 19, mostly of small molecules on silicon and metals, lower against the gas than experiments do, and was off by 0.38 eV on average (76% of their mean size, or 3.7 decades in a rate at 250 °C), and rev-vdW-DF2 by 0.30 eV (59%). A second check judged r²SCAN+rVV10's mean errors by pass marks that we fixed beforehand. Its measurements are mostly of small molecules, and its desorptions mostly of weakly bound ones, near 200 K. The 55 free-energy barriers to desorption from metals were 22% off, mostly too high, which passes, but is no better than guessing one value for all (rev-vdW-DF2 was 30% off, mostly too low, and misses). Without Au and Ag r²SCAN+rVV10's error is 32%, which would miss. The 31 on bare oxides and graphite were 18% off, which passes (rev-vdW-DF2 was 29% off, and misses). The 20 prefactors of desorption were 1.5 decades off, mostly too high, which only just passes, but is no better than guessing one value for all. The 16 free-energy barriers to a first reaction on metals were 26% off, mostly too low, which misses (rev-vdW-DF2 was 26% off, mostly too low, and misses). The 14 free-energy barriers to a layer's decomposition on metals were 51% off, mostly too high, which misses, and is no better than guessing one value for all (rev-vdW-DF2 was 50% off, and misses). The worst was four times too high, in a perfect layer that left its fragments no free site, and 3 more layers gave no value. The 10 chances that a precursor reacts at a collision were 4.2 decades off, too high in 8, which misses, and is no better than guessing one value for all (rev-vdW-DF2 was 4.0 decades off, too high in 8, and misses). About half of those references are our estimates from the dose that saturates a face, whereas the calculation is for its best site. The 12 chances that H₂ or CH₄ reacts at a collision with a metal were 1.6 decades off, too high in 12, which passes (rev-vdW-DF2 was 1.0 decades off, too high in 10, and passes). The 43 full layers' densities were 27% off, which misses. On metals the outcome was right for 42 of 43 molecules that react on heating, and 18 of 27 that leave whole, which misses. Another 5 of its slowest cases hadn't ended. No rate was checked for a precursor of Mo, Ru or Hf, on a native oxide, or for any precursor on a layer. The Si₃N₄ slab isn't in its lowest form. The values here count from the slab as it was prepared, unless they say otherwise.", "definitions": "Energies are electronic ones, in eV, with no zero-point term. A binding energy, a top and a reaction energy count from the surface and the molecule apart, and are negative where they lie lower. A reaction's top is its highest saddle, or what stands in for one, and its products may lie higher still. Its barrier is that top above the whole molecule's bound state, as it's given. No barrier was searched between that state and the gas or a path's start, so the desorption barrier is taken as the binding's size. A reaction's values are those of the site where its path was followed, and its product may lie lower at another. A table of the fastest reaction's rates takes each method's own fastest at each temperature. But on a layer each reaction's way in from the gas was followed too, and gives the top where it's the harder step. A layer's loss counts from the intact layer, with any co-reactant apart. It's that of one of the better-held molecules, so a weaker one may go sooner, and the last ones later. A method that has no value for it is given r²SCAN+rVV10's in the fates. Those and the uptakes are a freshly dosed layer's, before any co-reactant. A star marks what is bound to the surface, and ·H a molecule or ligand that has taken up a hydrogen.", "rates": {"about": "Rates are by transition-state theory, from each named method's energies on r²SCAN+rVV10's structures, with a value for each temperature. The spread is the range of the methods' logarithms. rev-vdW-DF2 and optB88-vdW are close kin, so their agreement shows little. Gases are ideal, with their translation, rigid rotation, symmetry number and spin. Calculated vibrations are r²SCAN+rVV10's harmonic ones, of the whole molecule and of the surface's light atoms that it engages. A small imaginary one counts as real, and any under 50 cm⁻¹ is raised to that. Estimated vibrations come from a rule of ours, which turns a gas's rigid motions into soft vibrations and is fitted to calculated ones, so their prefactors are only typical ones. On 919 calculated states, most of them outside that fit, it misses the free energy's thermal part by 12% on average (about 13-fold in a rate at 280 °C), and by far more with bulky ligands, so it's shifted to match a like calculated state where there is one. For a bulky precursor that is bonded or reacting on an insulator's layer, that shift instead comes from fits of ours to how tightly its structure is held, made on about 4,000 calculated states. With each face left out in turn, they miss those states' thermal part by 5% on average (about threefold in a rate at 250 °C). They're less sure in the most crowded states, and at a top that is no saddle. On a conductor's layer the same fits are used, and are less sure, since they were made on insulators. They're corrected there by half of their mean miss on the clean face, for that precursor or else for others. Every site is taken to cover 0.2 nm², to match the calculated one, to ignore its neighbours and to trap each molecule that strikes it while it's empty. Desorption follows from that by detailed balance. “At once” marks a constant over kT/h, about 10¹³ s⁻¹, where this theory fails and no spread is given. A reaction's rate is how fast an unreacted site is converted for good, if that were its only reaction. A product can fall back until its by-product leaves, or until a further step uses it up, which is assumed to take a second. Only the time that a site spends unreacted is counted, so a rate can exceed that step's. A layer's group that leaves as a molecule counts as lost only once it's in the gas. An H atom that splits off an arriving molecule on a metal is assumed not to return. The rate includes the wait for a molecule, so it can't exceed the collisions, and methods that all reach that limit may still differ on the barrier. Tunnelling, other conformers and a weakly bound molecule's free gliding are left out, so the spread isn't the whole error. These are single steps on an ideal face, and not rates of growth.", "celsius": [150, 250, 350], "pressures_Pa": {"precursor": 10, "inhibitor": 100, "co-reactant": 100}}, "surfaces": {"Mo(110)": {"is": "bare Mo(110)", "work_function_eV": {"r²SCAN+rVV10": 4.74}}, "Si₃N₄": {"is": "amorphous Si₃N₄ with 4.3 NH₂ and 4.3 NH per nm²", "note": "This is one patch of 1.2 nm² of one glass, whose sites differ from each other and from other patches'. Its top has tetrahedra that share an edge, which may be unusually reactive.", "slab's_band_edges_from_the_vacuum_eV": {"r²SCAN+rVV10": {"highest_filled": -4.53, "lowest_empty": -0.76}, "HSE06-D3(BJ)": {"highest_filled": -5.15, "lowest_empty": -0.75}}}}, "inhibitor_on_the_clean_surfaces": {"Mo(110)": {"cell": "1.12 nm², 64 atoms before the gas, 3×3 k-points and 510 eV", "whole_molecule": {"held_by": "10 bonds between its C and the face's Mo and 1 bond between its N and the face's Mo", "shortest_distances_Å": {"its C to the face's Mo": 2.2, "its N to the face's Mo": 2.3}, "its_most_stretched_bond": "C–C, by 5%", "bader_charge_of_the_bound_molecule_e": -0.97, "binding_energy_eV": {"r²SCAN+rVV10": -3.47, "rev-vdW-DF2": -3.16, "optB88-vdW": -2.94, "spread": "0.53 eV (15%)"}, "vibrations": "calculated", "desorption": {"log10_prefactor_per_second_at_250_C": 19.2, "log10_rate_constant_per_second": {"r²SCAN+rVV10": [-22.3, -14.3, -9.0], "rev-vdW-DF2": [-18.6, -11.3, -6.4], "optB88-vdW": [-16.0, -9.2, -4.7], "spread": [6.3, 5.1, 4.3]}}}, "fastest_reaction_by_r²SCAN+rVV10_at_250_C": {"equation": "aniline → NHPh* + H*, by N–H scission", "doubts": ["Some of these results are doubtful; see the notes after them."], "sort": "scission of its N–H bond", "lengths_at_its_top_Å": {"N–H, parting": 1.4}, "bader_charge_of_the_gas's_atoms_at_its_end_e": -1.69, "barrier_eV": {"rev-vdW-DF2": 0.9}, "top_eV": {"r²SCAN+rVV10": -2.55, "rev-vdW-DF2": -2.26, "optB88-vdW": -2.02, "spread": "0.53 eV (21%)"}, "vibrations": "calculated", "log10_prefactor_per_second_at_250_C": 13.4, "notes_on_the_results": {"doubts": ["By r²SCAN+rVV10 at 250 °C its H could return within a second, so its rate holds only if that H is carried off.", "Its reaction energy is that of a lower form of the product, to which no way was calculated."]}}, "log10_rate_of_the_fastest_reaction_per_site_per_second": {"r²SCAN+rVV10": [4.4, 5.3, 5.3], "rev-vdW-DF2": [4.6, 5.3, 5.3], "optB88-vdW": [4.4, 5.3, 5.3], "spread": [0.2, 0.0, 0.0]}, "other_reactions": [{"equation": "aniline → C₆H₆N* + H*, by C–H scission"}]}, "Si₃N₄": {"cell": "1.16 nm², 105 atoms before the gas, 1×1 k-points and 510 eV", "whole_molecule": {"held_by": "1 hydrogen bond between its H and the face's N", "shortest_distances_Å": {"its H to the face's N": 2.11}, "bader_charge_of_the_bound_molecule_e": -0.02, "binding_energy_eV": {"r²SCAN+rVV10": -0.89, "rev-vdW-DF2": -0.82, "optB88-vdW": -0.97, "HSE06-D3(BJ)": -0.98, "ωB97M-V": -0.91, "spread": "0.16 eV (18%)"}, "vibrations": "calculated", "desorption": {"log10_prefactor_per_second_at_250_C": 17.1, "log10_rate_constant_per_second": {"r²SCAN+rVV10": [7.8, 9.6, 10.8], "rev-vdW-DF2": [8.7, 10.3, 11.4], "optB88-vdW": [6.8, 8.8, 10.1], "HSE06-D3(BJ)": [6.8, 8.8, 10.1], "ωB97M-V": [7.6, 9.4, 10.7], "spread": [1.9, 1.5, 1.3]}}}, "fastest_reaction_by_r²SCAN+rVV10_at_250_C": {"equation": "aniline → NHPh* + H*, by N–H scission, opening one of the face's Si–N bonds", "sort": "scission of its N–H bond", "lengths_at_its_top_Å": {"N–H, parting": 1.36, "N–Si, parting": 1.89, "H–N, forming": 1.26, "N–Si, forming": 2.05}, "bader_charge_of_the_gas's_atoms_at_its_end_e": -0.46, "barrier_eV": {"r²SCAN+rVV10": 1.58, "rev-vdW-DF2": 1.53, "optB88-vdW": 1.59, "HSE06-D3(BJ)": 1.59, "ωB97M-V": 1.71, "spread": "0.18 eV (11%)"}, "top_eV": {"r²SCAN+rVV10": 0.69, "rev-vdW-DF2": 0.71, "optB88-vdW": 0.62, "HSE06-D3(BJ)": 0.61, "ωB97M-V": 0.8, "spread": "0.19 eV (28%)"}, "vibrations": "calculated"}, "log10_rate_of_the_fastest_reaction_per_site_per_second": {"r²SCAN+rVV10": [-8.0, -6.9, -7.6], "rev-vdW-DF2": [-8.3, -7.6, -8.0], "optB88-vdW": [-6.1, -6.9], "HSE06-D3(BJ)": [-6.0, -6.8], "ωB97M-V": [-9.3, -7.6, -7.5]}, "other_reactions": [{"equation": "NH₂* + aniline → NHPh* + NH₃"}]}}, "inhibitor_layers": {"Mo(110)": {"form": "a layer of C₆H₆N from aniline, held by N–Mo and C–Mo bonds (aniline → C₆H₆N* + ½ H₂)", "molecules_in_the_cell": 4, "molecules_per_nm2": 2.6, "height_Å": 2.8, "bonds_to_the_face": {"N–Mo": {"for_each_molecule": 2.2, "mean_Å": 2.29}, "C–Mo": {"for_each_molecule": 9.5, "mean_Å": 2.43}}, "share_of_the_face_hidden_from_above": 0.93, "widest_opening_from_above_Å": 1.1, "widest_opening_with_one_missing_Å": 4.7, "energy_of_adding_the_first_eV": {"r²SCAN+rVV10": -3.3, "rev-vdW-DF2": -3.06, "optB88-vdW": -2.84, "spread": "0.46 eV (14%)"}, "loss_by_H₂": {"equation": "C₆H₆N* + H₂ → aniline + H*", "doubts": ["Some of these results are doubtful; see the notes after them."], "top_eV": {"r²SCAN+rVV10": 1.12, "rev-vdW-DF2": 1.14, "optB88-vdW": 1.23, "spread": "0.11 eV (10%)"}, "note": "In r²SCAN+rVV10 its top is crossed far faster than this, and the rate is set by the escape of what leaves.", "reaction_energy_with_the_by_product_adsorbed_eV": {"r²SCAN+rVV10": -0.27, "rev-vdW-DF2": -0.11, "optB88-vdW": -0.04, "spread": "0.23 eV (85%)"}, "reaction_energy_with_the_by_product_in_the_gas_eV": {"r²SCAN+rVV10": 2.42, "rev-vdW-DF2": 2.2, "optB88-vdW": 2.02, "spread": "0.40 eV (17%)"}, "the_same_with_the_product_settled_to_a_lower_form_which_the_rates_do_not_use_eV": {"r²SCAN+rVV10": 2.03, "rev-vdW-DF2": 1.83, "optB88-vdW": 1.66, "spread": "0.37 eV (18%)"}, "vibrations": "calculated", "notes_on_the_results": {"doubts": ["A stretch of its way has no located saddle, and a higher one may lie there.", "One of its bonds parts where no saddle was located, so its saddle is that of another stage.", "The layer is crowded, in that its weakest molecule gains 0.5 eV less than a lone one in r²SCAN+rVV10. Any one molecule's loss can relieve that, so a fast loss may only thin the layer."]}}}, "Si₃N₄": {"no_layer": "No layer was built, since by r²SCAN+rVV10 the whole molecule leaves within a second even at 100 °C, and no reaction that was found would leave a lasting product within an hour at 1 kPa and up to 400 °C."}}, "precursor_on_a_full_layer": {"Mo(110)": {"cell": "1.54 nm², with 140 atoms in the slab and its layer, 2×2 k-points and a cutoff of 510 eV", "not_searched": ["No attack on the inhibitor was searched, since none of the usual sorts suits it and this precursor."], "whole_molecule": {"held_by": "no bond or hydrogen bond, going by distances", "shortest_distances_Å": {"its H to an inhibitor's H": 2.14}, "height_of_its_Mo_above_the_undisturbed_layer's_highest_heavy_atom_Å": 4.4, "bader_charge_of_the_bound_molecule_e": 0.05, "binding_energy_eV": {"r²SCAN+rVV10": -0.94, "rev-vdW-DF2": -0.8, "optB88-vdW": -1.1, "spread": "0.30 eV (32%)"}, "vibrations": "estimated", "desorption": {"log10_prefactor_per_second_at_250_C": 18.4, "log10_rate_constant_per_second": {"r²SCAN+rVV10": [8.6, 11.8], "rev-vdW-DF2": [10.2, 11.8, 12.8], "optB88-vdW": [6.7, 9.0]}}}, "fastest_reaction_by_r²SCAN+rVV10_at_250_C": {"equation": "Mo(PhEt)₂ → C₁₆H₁₉Mo* + H*, by C–H scission, where the product has changes beyond this equation (1 C₈H₁₀ parted from the Mo)", "doubts": ["Some of these results are doubtful; see the notes after them."], "sort": "scission of one of its C–H bonds", "lengths_at_its_top_Å": {"C–H, parting": 1.33}, "reaction_energy_eV": {"r²SCAN+rVV10": -0.01, "rev-vdW-DF2": 0.17, "optB88-vdW": -0.32, "spread": "0.49 eV"}, "vibrations": "estimated", "log10_prefactor_per_second_at_250_C": 12.3, "notes_on_the_results": {"doubts": ["Its saddle wasn't followed down to the reactants and the products.", "The search moved inhibitors by up to 4.1 Å across the face, and the energies include that. No barrier to those moves was calculated, so the layer may block more than this shows.", "Other bonds changed too, or an inhibitor was pushed up, and the energies include that."]}}}}, "precursor_on_a_layer_with_one_molecule_missing": {"Mo(110)": {"cell": "1.54 nm², with 127 atoms in the slab and its layer, 2×2 k-points and a cutoff of 510 eV", "not_searched": ["No further reaction was searched, since in the learned potential the precursor reacts freely with the face itself."], "whole_molecule": {"held_by": "bonding of its Mo to the face's Mo, bonding of its C to the face's Mo and bonding of its H to the face's Mo", "shortest_distances_Å": {"its C to the face's Mo": 2.3, "its Mo to the face's Mo": 2.63}, "height_of_its_Mo_above_the_undisturbed_layer's_highest_heavy_atom_Å": -0.1, "bader_charge_of_the_bound_molecule_e": -0.73, "binding_energy_eV": {"r²SCAN+rVV10": -1.43, "rev-vdW-DF2": -1.16, "optB88-vdW": -1.26, "spread": "0.27 eV (19%)"}, "vibrations": "estimated", "desorption": {"log10_prefactor_per_second_at_250_C": 18.1, "log10_rate_constant_per_second": {"r²SCAN+rVV10": [0.2, 3.6, 6.0], "rev-vdW-DF2": [3.4, 6.3, 8.2], "optB88-vdW": [2.2, 5.3, 7.3], "spread": [3.2, 2.7, 2.2]}}}, "fastest_reaction_by_r²SCAN+rVV10_at_250_C": {"equation": "Mo(PhEt)₂ → C₁₆H₁₉Mo* + H*, by C–H scission", "sort": "scission of one of its C–H bonds", "lengths_at_its_top_Å": {"C–H, parting": 1.32}, "barrier_eV": {"r²SCAN+rVV10": 0.0, "rev-vdW-DF2": 0.0, "optB88-vdW": 0.0, "spread": "0.00 eV"}, "top_eV": {"r²SCAN+rVV10": -1.43, "rev-vdW-DF2": -1.15, "optB88-vdW": -1.26, "spread": "0.28 eV (20%)"}, "reaction_energy_eV": {"r²SCAN+rVV10": -2.54, "rev-vdW-DF2": -2.2, "optB88-vdW": -2.36, "spread": "0.34 eV (13%)"}, "vibrations": "estimated"}, "log10_rate_of_the_fastest_reaction_per_site_per_second": {"r²SCAN+rVV10": [4.2, 4.1, 4.1], "rev-vdW-DF2": [4.2, 4.1, 4.1], "optB88-vdW": [4.2, 4.1, 4.1], "spread": [0.0, 0.0, 0.0]}}}}